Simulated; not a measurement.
{"formula": "NaSr3Y(PO4)3F", "space_group": "P-3", "property": "spin–orbit splittings at the band edges", "method": {"name": "r²SCAN with spin–orbit coupling", "program": "dft", "known_error": "In our tests on 11 semiconductors with no atom heavier than tellurium, r²SCAN's split-off energies were typically 5% under the measured ones (in Carrier and Wei, arXiv:cond-mat/0403409), while its gaps are usually too narrow, and its spin splittings have had only one test against measurement (Sakano et al., arXiv:1205.3005)."}, "notes": ["The bands, and so the gap, were made self-consistent with spin–orbit coupling, with no atom moved.", "The crystal has an inversion, which with time reversal keeps every level twofold, so no band's spins are split.", "Coordinates of k are in the reciprocal axes of the conventional cell.", "The remaining notes are on the crystal's structure and ground state.", "The gap in r²SCAN is typically 20 to 30% too narrow, by our tests."], "structure": {"cell": {"a": 9.524, "c": 7.118}, "sites": [["Na", "2d", "1/3", "2/3", 0.0241], ["Sr", "6g", 0.0218, 0.2595, 0.2397], ["Y", "2d", "1/3", "2/3", 0.5241], ["P", "6g", 0.031, 0.407, 0.7386], ["O", "6g", 0.0438, 0.3035, 0.8953], ["O", "6g", 0.1075, 0.3803, 0.5595], ["O", "6g", 0.1332, 0.5907, 0.7766], ["O", "6g", 0.1489, 0.6446, 0.2873], ["F", "2c", 0, 0, 0.2888]], "relaxed_in": "r²SCAN", "starting_structure": "a calculated one from the Materials Cloud three-dimensional crystals database, as copied in the data set Massive Atomic Diversity"}, "values": {"r²SCAN_gap_without_the_coupling_eV": 6.2, "r²SCAN_gap_with_the_coupling_eV": 6.2, "valence_top_at": "near k = (0.67, −0.33, 0.17)", "conduction_bottom_at": "Γ", "valence_spin_splitting_meV": 0, "valence_spin_splitting_coefficient_α_eV_Å": 0, "conduction_spin_splitting_meV": 0, "conduction_spin_splitting_coefficient_α_eV_Å": 0}, "ground_state": {"method": "r²SCAN", "program": "dft", "energy_above_hull_meV_per_atom": 0, "magnetic_order": "none"}, "notes_on_the_results": {"notes": ["Without the coupling, neither edge is a threefold level that lies clear of the other bands, so no split-off energy is given."]}, "run_times": {"this_property": ["r²SCAN+SOC single point with band energies (42 atoms, 24 k-points, with a search for the band edges over many further k-points): 44 s on 16 vCPUs (AMD EPYC)."]}}